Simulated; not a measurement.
{"material": "Ruddlesden–Popper Ca₃Zr₂O₇, stress-free", "wanted": "its permittivity, soft modes and gap, as a capacitor's dielectric", "series": ["Ruddlesden–Popper A₃Zr₂O₇, stress-free: A changes", "Ruddlesden–Popper Ca₃M₂O₇, stress-free: M changes", "Ruddlesden–Popper Caₙ₊₁ZrₙO₃ₙ₊₁, stress-free: n changes"], "method": "Plane-wave PAW DFT in VASP 6.6.1 (a patched build, r10), at 0 K and without spin, in a neutral periodic cell, Ca₆Zr₄O₁₄. It has a cutoff of 600 eV, mostly the GW potentials, a correction for Pulay stress, and 16 k-points, moved a quarter of a step off Γ. The learned potential PET-MAD searched for distortions from 34 shaken starts, and PBEsol relaxed its lowest minimum. Each functional relaxed the atoms and the lattice itself, and went on downhill wherever a vibration at Γ was unstable, alone or with a strain, whose stiffness was taken from the learned potential. So only distortions with this cell's period were tried. Force constants are by central differences: along all 69 directions in PBEsol, and along the soft and polar ones (11 in r²SCAN+rVV10 and 11 in the LDA) in the others, with PBEsol's between the rest. Optical permittivities and Born charges are by perturbation theory, which VASP doesn't have for meta-GGAs. So each permittivity that is labelled r²SCAN+rVV10 has that functional's structure and forces, but PBEsol's optical part and Born charges on that structure. For fields of 1 MV/cm, the atoms are relaxed at fixed strain under the field's forces on their zero-field Born charges, with the symmetry that the field leaves. Gaps are on a finer mesh through Γ. A hybrid's is for the r²SCAN+rVV10 structure, as PBEsol's gap there plus the hybrid's change from it on a coarse mesh. The dielectric-dependent hybrid is PBE0 with its share of exact exchange set to 1 over PBEsol's mean optical permittivity there.", "definitions": "Permittivities are relative and at fixed strain, for one domain with classical ions at 0 K, and have no part from moving walls, hopping defects or carriers. a, b and c are the conventional axes of the ideal Ruddlesden–Popper structure, as this cell deforms them. Where it shears them, values along a, b and c are along the three perpendicular directions that lie nearest to them. A mean is a third of the trace. A numerical range is for every force constant being 0.1 eV/Å² stiffer or softer, and a permittivity is given as over a value where a direction that carries a dipole is too flat to resolve. The permittivity between two fields is the change in electric displacement over the change in field, each applied to the relaxed cell. An axis's soft mode is the lowest transverse vibration that gives at least a tenth of the ions' permittivity along it, or else the one that gives most. Where several give about a tenth, a slight change in the forces can change which that is. A negative frequency is an imaginary one. A polar distortion is one that allows a polarisation which the ions on their ideal sites wouldn't, and may be only a dopant's off-centring. Shifts are from the nearest ideal sites, less the anions' mean shift. Their polarisation has no part from the electrons, and includes that of the atoms that move around a dopant or vacancy, which isn't ferroelectricity. Space groups hold within 0.012 Å, and coordinations are Hoppe's effective ones. A cell's framework is the bonds of the cations on Zr's sites, up to 1.3 times each one's mean length. The cell counts as its phase while it keeps most of the ideal framework's bonds, gains few others, and keeps roughly its shape, so it may be tilted, distorted, or rebuilt around a dopant.", "known_errors": ["Against measurements, where the first method is judged by marks that were set beforehand. In these checks alone, a cell with any polar distortion counts as having a 1/ε of 0, since none of the measured crystals is ferroelectric.", "1/ε of zirconates, hafnates, scandates and like perovskites at room temperature, in r²SCAN+rVV10, PBEsol and the LDA: 22 values are off by a mean 10%, 13% and 11%, or with signs −2.5%, −8% and −2.3% (mark 20%). That passes.", "1/ε between undoped oxides or their axes, in r²SCAN+rVV10, PBEsol and the LDA: 20 changes are off by 23%, 24% and 26% of their mean size (mark 50%); the sign is right in 20, 20 and 20 of 20 (mark 80%). That passes. Scored again afterwards, with each polar cell's own permittivity: 20 changes are off by 24%, 26% and 26% of their mean size; the sign is right in 20, 19 and 20 of 20.", "The permittivity in a field has no check against measurements for such oxides.", "Undoped oxides' soft modes at room temperature, in r²SCAN+rVV10, PBEsol and the LDA: 11 values are off by a mean 17%, 27% and 15%, or with signs −14%, −27% and −9% (mark 15%). That misses.", "Undoped oxides' lattice constants at room temperature, in r²SCAN+rVV10, PBEsol and the LDA: 12 values are off by a mean 0.2%, 0.3% and 1.2%, or with signs −0.2%, −0.3% and −1.2% (mark 0.5%). That passes.", "Undoped oxides' optical permittivity, which for the first method is PBEsol's on its structure, in r²SCAN+rVV10, PBEsol and the LDA: 7 values are off by a mean 15%, 16% and 15%, or with signs 15%, 16% and 15% (mark 10%). That misses.", "Undoped oxides' gaps, mostly optical ones, in HSE06, the dielectric-dependent hybrid, r²SCAN+rVV10, PBEsol and the LDA: 18 values are off by a mean 8%, 6%, 29%, 42% and 40%, or with signs −2.6%, 3.0%, −29%, −42% and −40% (mark 10%); 11 changes are off by 38%, 20%, 38%, 48% and 43% of their mean size (mark 50%); the sign is right in 10, 11, 10, 9 and 10 of 11 (mark 80%). That passes.", "A ferroelectric cell's permittivity is that of one frozen domain. So a dopant or strain that makes it more polar can lower it here, and yet raise it at room temperature, by bringing the Curie point nearer. No such permittivity has a check against measurements.", "A finer k-mesh moved a soft mode's force constant by up to 0.1 eV/Å² in rutile, anatase and SrTiO₃, which is about 3% of a permittivity of 100, and 30% of one of 1,000. Equivalent axes can differ by as much. Four cases were repeated whole on finer meshes, which moved their gaps by under 1%.", "In the first 63 repeats in Quantum ESPRESSO, with other potentials, PBEsol's 1/ε differed by a median 3%. Soft crystals differed more: KTaO₃'s permittivity was about 330 here and 2,500 there, and BaO's 109 and 75.", "The learned potential slightly favours polar forms. Of the first 135 cells that were searched again from another seed, two ended lower, by 1 and 4 meV per formula unit. "], "static_permittivity_along_a_b_c": {"r²SCAN+rVV10": [25.2, 25.2, 20.6], "PBEsol": [27.3, 27.3, 22.2], "LDA": [24.5, 24.5, 21.5]}, "mean_static_permittivity": {"r²SCAN+rVV10": 23.6, "PBEsol": 25.6, "LDA": 23.5}, "optical_permittivity_along_a_b_c": {"PBEsol on the r²SCAN+rVV10 structure": [4.4, 4.4, 4.3], "PBEsol": [4.4, 4.4, 4.29], "LDA": [4.42, 4.42, 4.31]}, "along b (the most polarisable axis in PBEsol)": {"static_permittivity's_numerical_range": {"r²SCAN+rVV10": [24.7, 25.7], "PBEsol": [26.7, 27.9], "LDA": [24.0, 25.0]}, "permittivity_between_fields_of_±1_MV_per_cm": {"r²SCAN+rVV10": 25.2, "PBEsol": 27.1, "LDA": 24.5}, "polarisation_gained_in_each_field_uC_per_cm2": {"r²SCAN+rVV10": [2.12, 2.17], "PBEsol": [2.29, 2.33], "LDA": [2.06, 2.1]}, "energy_stored_in_each_field_J_per_cm3": {"r²SCAN+rVV10": [1.05, 1.09], "PBEsol": [1.14, 1.16], "LDA": [1.03, 1.05]}}, "soft_mode_along_a_b_c_per_cm": {"r²SCAN+rVV10": [195, 195, 95], "PBEsol": [188, 188, 92], "LDA": [193, 193, 94]}, "its_share_of_the_ions'_permittivity": {"r²SCAN+rVV10": [0.13, 0.13, 0.14], "PBEsol": [0.14, 0.14, 0.17], "LDA": [0.11, 0.11, 0.2]}, "the_cell's_lowest_and_highest_optical_vibration_per_cm": {"PBEsol": [92, 741]}, "gap_eV": {"r²SCAN+rVV10": 4.58, "PBEsol": 4.02, "LDA": 4.04, "HSE06": 5.7, "dielectric-dependent hybrid": 6.25}, "dielectric-dependent_hybrid's_share_of_exact_exchange": 0.229, "space_group": {"r²SCAN+rVV10": "Cmc2_1, with a polar distortion", "PBEsol": "Cmc2_1, with a polar distortion", "LDA": "Cmc2_1, with a polar distortion"}, "a_b_c_A": {"r²SCAN+rVV10": [4.031, 4.031, 19.742], "PBEsol": [4.023, 4.023, 19.691], "LDA": [3.987, 3.987, 19.472]}, "angles_deg": {"r²SCAN+rVV10": [90.0, 90.0, 91.7], "PBEsol": [90.0, 90.0, 91.7], "LDA": [90.0, 90.0, 91.9]}, "volume_per_formula_unit_A3": {"r²SCAN+rVV10": 160.35, "PBEsol": 159.29, "LDA": 154.68}, "mean_polar_shift_of_Zr_along_a_b_c_A": {"r²SCAN+rVV10": [-0.043, 0.043, 0.0], "PBEsol": [-0.045, 0.045, 0.0], "LDA": [-0.045, 0.045, 0.0]}, "polarisation_of_the_ions'_shifts_by_formal_charges_uC_per_cm2": {"r²SCAN+rVV10": 15.3, "PBEsol": 15.6, "LDA": 16.3}, "mean_angle_at_the_anions_that_join_octahedra_deg": {"r²SCAN+rVV10": 145.7, "PBEsol": 145.6, "LDA": 144.8}, "what_explains_them_in_r²SCAN+rVV10": {"by_element": {"Ca": {"mean_bond_A": 2.384, "shortest_bond_A": 2.25, "coordination": 5.6, "largest_shift_A": 0.43, "mean_PBEsol_born_charge_along_a_b_c_e": [2.36, 2.36, 2.48]}, "Zr": {"mean_bond_A": 2.1, "shortest_bond_A": 2.07, "coordination": 6.0, "largest_shift_A": 0.13, "mean_PBEsol_born_charge_along_a_b_c_e": [5.74, 5.74, 5.21]}, "O": {"largest_shift_A": 0.71, "mean_PBEsol_born_charge_along_a_b_c_e": [-2.65, -2.65, -2.55]}}, "framework's_bonds": {"ideal": 24, "lost": 0, "new": 0}, "valence_edge": {"over_the_mean_potential_at_the_oxygen_cores_eV": 121.37, "elements'_shares": {"O": 0.95}}, "conduction_edge": {"over_the_mean_potential_at_the_oxygen_cores_eV": 125.95, "elements'_shares": {"Zr": 0.83, "Ca": 0.1, "O": 0.07}}}, "r²SCAN+rVV10_structure": {"cell_A": [[3.969, 3.969, 0.0], [4.093, -4.093, 0.0], [-1.985, -1.985, -9.871]], "fractional_positions": {"Ca": "0.1865 0.4427 0.3863; 0.9892 0.5525 0.0000; 0.6998 0.9427 0.3863; 0.3135 0.9427 0.6137; 0.5108 0.0525 0.0000; 0.8002 0.4427 0.6137", "Zr": "0.3978 0.4987 0.7966; 0.1022 0.9987 0.2034; 0.8988 0.9987 0.7966; 0.6012 0.4987 0.2034", "O": "0.1792 0.2017 0.7525; 0.0733 0.7017 0.7525; 0.4006 0.5463 0.5972; 0.4267 0.2017 0.2475; 0.7262 0.3051 0.8423; 0.0994 0.0463 0.4028; 0.6965 0.0463 0.5972; 0.1086 0.9586 0.0000; 0.3208 0.7017 0.2475; 0.6161 0.8051 0.8423; 0.7738 0.8051 0.1577; 0.8839 0.3051 0.1577; 0.8035 0.5463 0.4028; 0.3914 0.4586 0.0000"}}, "run_times": ["a search with the learned potential PET-MAD, 3 runs (16 to 24 atoms): 34 to 125 s each on 16 vCPUs (AMD EPYC).", "PBEsol relaxation in VASP, 6 runs (16 to 24 atoms): 86 to 187 s each on 16 vCPUs (AMD EPYC, Intel Xeon).", "PBEsol forces on displaced atoms in VASP, 7 runs (16 to 24 atoms): 248 to 737 s each on 16 vCPUs (AMD EPYC, Intel Xeon).", "r²SCAN+rVV10 relaxation in VASP, 3 runs (16 to 24 atoms): 686 to 1,107 s each on 16 vCPUs (AMD EPYC).", "PBEsol permittivity and Born charges by perturbation theory in VASP, 4 runs (16 to 24 atoms): 528 to 1,425 s each on 16 vCPUs (AMD EPYC, Intel Xeon).", "r²SCAN+rVV10 forces on displaced atoms in VASP, 7 runs (16 to 24 atoms): 649 to 1,127 s each on 16 vCPUs (AMD EPYC, Intel Xeon).", "r²SCAN+rVV10 relaxation under constant forces in VASP, 2 runs (24 atoms): 747 to 1,489 s each on 16 vCPUs (AMD EPYC).", "r²SCAN+rVV10 levels on a fine mesh in VASP (24 atoms): 301 s on 16 vCPUs (AMD EPYC).", "PBEsol relaxation under constant forces in VASP, 2 runs (24 atoms): 222 to 305 s each on 16 vCPUs (AMD EPYC, Intel Xeon).", "PBEsol levels on a fine mesh in VASP, 4 runs (16 to 24 atoms): 121 to 185 s each on 16 vCPUs (AMD EPYC).", "LDA relaxation in VASP, 3 runs (16 to 24 atoms): 154 to 191 s each on 16 vCPUs (AMD EPYC, Intel Xeon).", "LDA forces on displaced atoms in VASP, 3 runs (16 to 24 atoms): 131 to 668 s each on 16 vCPUs (AMD EPYC).", "LDA permittivity and Born charges by perturbation theory in VASP (24 atoms): 1,080 s on 16 vCPUs (Intel Xeon).", "LDA relaxation under constant forces in VASP, 2 runs (24 atoms): 161 to 260 s each on 16 vCPUs (Intel Xeon).", "LDA levels on a fine mesh in VASP (24 atoms): 110 s on 16 vCPUs (AMD EPYC).", "HSE06 single point in VASP, 3 runs (16 to 24 atoms): 238 to 860 s each on 32 vCPUs (AMD EPYC, Intel Xeon).", "dielectric-dependent hybrid single point in VASP (24 atoms): 767 s on 32 vCPUs (AMD EPYC)."]}